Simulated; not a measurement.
{"formula": "C10H10CdCl2N2", "space_group": "P2_1/c", "property": "Bader charges", "method": {"name": "r²SCAN+rVV10, with Bader's analysis of the density", "program": "our DFT code", "known_error": "In our tests on over 100 crystals, our DFT code's and VASP's mean charges of an element differed by 0.01 e in the median, and by about 0.3 e at most, in perchlorates, where our DFT code's match a calculation with all the electrons."}, "notes": ["Sites are numbered by element in the order of the structure's list, and are given only where an element's atoms differ by 0.05 e or more.", "A Bader charge is not an oxidation state: in a salt it's usually smaller, and in an alloy it also counts how the atoms share the space.", "Our own script averages the atoms' charges, and gives any maximum of the density on a bond between two like atoms of a non-metal or metalloid to those atoms.", "The remaining notes are on the crystal's structure and ground state.", "The gap in r²SCAN+rVV10 is typically 20 to 30% too narrow, by our tests."], "values": {"mean_charges_e": {"N": -1.33, "H": 0.09, "Cd": 1.23, "C": 0.19, "Cl": -0.69}, "charges_of_unlike_sites_e": {"C1": -0.03, "C2": 0.53, "C3": -0.04, "C4": 0.52, "C5": -0.03}, "mean_basin_volumes_Å3": {"N": 13.6, "H": 6.2, "Cd": 15.4, "C": 11.1, "Cl": 31.4}}, "structure": {"cell": {"a": 3.757, "b": 8.503, "c": 17.674, "beta": 96.08}, "sites": [["N", "4e", 0.0539, 0.202, 0.0908], ["H", "4e", 0.0881, 0.0901, 0.3923], ["H", "4e", 0.2004, 0.5344, 0.239], ["H", "4e", 0.1769, 0.6336, 0.9844], ["H", "4e", 0.285, 0.051, 0.1723], ["H", "4e", 0.3842, 0.2402, 0.7732], ["Cd", "2a", 0, 0, 0], ["C", "4e", 0.0002, 0.5275, 0.8756], ["C", "4e", 0.0491, 0.6507, 0.927], ["C", "4e", 0.1596, 0.059, 0.6973], ["C", "4e", 0.2064, 0.1723, 0.1612], ["C", "4e", 0.2632, 0.2119, 0.7164], ["Cl", "4e", 0.4623, 0.151, 0.9228]], "relaxed_in": "r²SCAN+rVV10", "starting_structure": "a measured one from the Crystallography Open Database"}, "ground_state": {"method": "r²SCAN+rVV10", "program": "our DFT code", "energy_above_hull_meV_per_atom": 186, "magnetic_order": "none"}, "run_times": {"this_property": ["Our DFT code, r²SCAN+rVV10 single point with Bader charges (50 atoms, 80 k-points): 21 s on 16 vCPUs (AMD EPYC)."]}}